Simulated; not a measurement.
{"subject": "ZnO with Mo on 1.39% of the Zn sites (5.9×10²⁰ cm⁻³)", "series": ["Dopants on 1.39% of the Zn sites of ZnO (5.9×10²⁰ cm⁻³)", "Mo on Zn in ZnO"], "host": {"name": "ZnO", "space_group": "P6_3mc", "conventional_vectors_ang": {"a": [3.235, 0.0, 0.0], "b": [-1.618, 2.802, 0.0], "c": [0.0, 0.0, 5.212]}, "about": "Its lattice was relaxed beforehand in our DFT code, with r²SCAN.", "conduction_edge_at": "Γ", "valence_edge_at": "Γ"}, "cell": {"about": "One neutral dopant in a periodic cell with the undoped lattice, so the dopants form an ordered array, all of them substitutional, with no pairs, clusters or compensating defects. It doesn't show whether so much can be dissolved, or how much of it would be active in a real sample. In particular, one neutral dopant can't form a negative DX centre by taking another's electron.", "formula": "Zn71O72Mo", "nearest_dopants_apart_ang": 11.2, "vectors_ang": [[-9.706, -5.604, 0.0], [-9.706, 5.604, 0.0], [0.0, 0.0, -15.635]]}, "structure": {"method": "r²SCAN in VASP 6.6.1 (our patched build), on a k-mesh of 3×3×3, through Γ, with our own optimiser. PBEsol first relaxed 7 starts with no symmetry in a cell of 72 atoms: the dopant on its site, with its neighbours moved out or in, with a bond broken in either of two ways, and shaken. r²SCAN then relaxed the lowest few there, each with the symmetry that it nearly had, and the best once more with no symmetry and a bond stretched. That search was repeated in a cell of 32 atoms, where free electrons cost more, and its best form, if new, was tried too. The lowest, and up to five others that might be lower at this concentration, were then relaxed in this cell. A form with less symmetry is taken only if it's lower by about 0.03 eV. In r²SCAN, a dopant whose valence differs from the replaced atom's began with a moment, and unless one is given lost it, or was lower without it. A hybrid's own relaxation, which wasn't run, might trap a carrier that this leaves free.", "known_error": "The search can miss a lower form for a dopant with two or more spare electrons. ", "site": "Zn site, beside 4 O", "point_group": "3m", "keeps_the_site's_symmetry": true, "dopant's_move_ang": 0.36, "bonds_ang": ["O 1.922", "O 1.922", "O 1.922", "O 2.047"], "moment_bohr_magnetons": 2.03, "the_replaced_atom's_bonds_ang": ["O 1.971", "O 1.971", "O 1.971", "O 1.978"], "atoms_near_the_dopant_ang": ["Mo 0.000 0.000 0.000", "O -1.650 -0.952 -0.254", "O 0.000 1.905 -0.254", "O 1.649 -0.952 -0.254", "O 0.000 0.000 2.047", "O 0.000 0.000 -2.464", "Zn -1.718 -0.992 -2.357", "Zn 0.000 1.984 -2.357", "Zn 1.718 -0.992 -2.357", "Zn -3.338 0.029 0.399", "Zn 1.644 -2.906 0.399", "Zn -1.644 -2.906 0.399", "Zn 1.694 2.877 0.399", "Zn -1.694 2.877 0.399", "Zn 3.338 0.029 0.399", "Zn -1.607 -0.928 2.942", "Zn 0.000 1.855 2.942", "Zn 1.607 -0.928 2.942", "O 0.000 -3.716 -0.275", "O 3.218 1.858 -0.275", "O -3.218 1.858 -0.275", "O -3.230 0.004 2.342", "O 1.612 -2.799 2.342", "O -1.612 -2.799 2.342", "O 1.618 2.796 2.342", "O -1.618 2.796 2.342", "O 3.230 0.004 2.342"], "other_forms": [{"energy_over_it_eV": 0.98, "site": "Zn site, beside 4 O", "point_group": "3m", "keeps_the_site's_symmetry": true, "dopant's_move_ang": 0.32, "bonds_ang": ["O 1.939", "O 1.939", "O 1.939", "O 2.048"]}]}, "lattice_strain": {"method": "r²SCAN in VASP 6.6.1 (our patched build): the doped cell's stress, less the undoped cell's and corrected for the plane waves' cutoff and the forces left on its atoms, over the host's stiffness. This is the strain that would free the cell, to first order, averaged over the dopant's orientations. It includes the free carriers' own effect. The bands below are at the undoped lattice, and the gap's further change is the undoped host's under this strain, in r²SCAN.", "known_error": "Against measured lattices, for 17 dopants in Si, Ge, diamond, GaAs, GaSb and two oxides, the median error in the strain over the dopants' density was 0.25 Å³, or 9%, with every sign right, which passed our check. In those oxides, Nb's in SrTiO₃ was 1% too large, and Sn's in In₂O₃ 37% too small. It has no layered host.", "mean_linear_strain_percent": 0.205, "by_axis_percent": {"across c": 0.381, "along c": -0.148}, "linear_strain_over_the_dopants'_density_ang3": 3.48, "gap's_further_change_eV": -0.003}, "bands": {"method": "Each method is a self-consistent run in VASP 6.6.1 (our patched build) on the structure above, with a Gaussian smearing of 0.08 eV and no spin–orbit coupling. Our own script unfolds its orbitals by projecting them on the host's Bloch states. A doped cell's band edge is where most of the weight of the host's edge state has gone, so the dopant's own states may lie in the gap beyond it. Where the dopant splits degenerate states, an edge or valley is the mean of those that fold onto one k-point of the cell. Changes are from the same cell with no dopant, and an edge's own shift is against the mean potential at the cores of the host's atoms beyond the dopant's neighbours. A share on an atom is that of the weight within all the atoms' spheres. Carriers count as free where over half of their orbital (or 35%, if that gives a whole number of them) lies on the host's few states nearest the edge, or nearly all on its nearest dozen, and the edge itself holds some. Two filled orbitals that share one such state evenly count as one. The plane waves reach 430 eV, with the PAW files Mo_sv, O_GW and Zn_GW. The undoped host's Fermi surface for that many carriers comes from fine k-meshes of its primitive cell, in the same method, at 0 K, and gives the rigid bands' values. The unfolded band's shift and slope at one pair of k-points then give the values with the dopant, and those with the same carriers in a uniform background in its place. Those points lie away from the array's Bragg planes, on HSE06's surface for the nearest of 0.5, 1, 2 or 3 carriers in the cell. An ordered array also slows an orbital just by mixing in the host's states that it folds nearby, as a random alloy wouldn't. So the slope is divided by that which the same mixture of up to 14 of the nearest would have in the rigid bands. The Fermi level and the edges keep the array's repulsion between those states, except among nearly level ones, whose mean is taken. The optical mass is ne²/ε₀ωp², with ωp unscreened, so a measured plasma edge lies lower by about √ε∞. It has no enhancement by phonons. None of these functionals has the carriers' dynamical screening, which narrows a real doped crystal's gap, and only the hybrid has part of their exchange. The absorption edge is the lowest vertical transition that the carriers don't block, whether or not it's allowed, with no excitons or band tails. The band that holds no carriers is taken to shift as its edge does. The array folds host states near the conduction edge onto each other, and the dopant's self-consistent potential mixes them. The scattering potential is the root-mean-square matrix element between those that first become nearly level, about 0.54 eV from the edge and 0.40 Å⁻¹ apart, times the cell's volume. Where a second band is nearly level at the same wavevector, the mean includes the element with it too, which may be zero by symmetry. In the Born approximation the rate of scattering between them goes as its square. It isn't a mobility, and says nothing of scattering between other states. It's left out where the dopant mixes them strongly with further levels. Levels are from the doped cell's valence edge, and their ranges are over the k-points that were run. The dopant's own are the states with over a quarter of their weight on it, within the energies that were looked at.", "known_error": "The masses missed our check against measured plasma energies: for 10 pairs of host and dopant, HSE06's median error was 32%, and the meta-GGAs' 19 to 34%. In HSE06, Mo in In₂O₃ got no mass, and counts as a miss. P in Ge was within 1%, Sn in In₂O₃ about 10% too light, C in GaAs 45% too heavy, and Nb in SrTiO₃ 65% too light. Two labs' masses for Al in ZnO themselves differ by a factor of 1.8. The rise of the absorption edge, or of the Fermi level over the valence edge, missed our check: for 10 donors in oxides and GaN, HSE06's was always above the measured one, by a median of 0.24 eV, or 82%, and the meta-GGAs' by 0.23 to 0.29 eV. It had the right order in 39 of the 41 pairs of one lab's samples that differ by over 0.05 eV. The gap's narrowing by carriers missed our check: for Si in β-Ga₂O₃ and Zn in GaAs, HSE06 gave only about 12% of that inferred from measurements, and the meta-GGAs about 5%. Which of a dopant's carriers are bound, and its own levels, weren't checked against measurements, and one dopant in a cell can't be a mixture of charge states. Mo on 6.25% of In₂O₃'s In sites has no free electrons here in HSE06, though measured Mo-doped films have 2 to 5×10²⁰ cm⁻³. In our tests on F in ZnO and Al in Si, a cutoff of 620 eV with finer grids moved the meta-GGAs' change of gap, Fermi level and mass by at most 1%. For Al in 54 atoms of Si, a finer k-mesh moved HSE06's by 3%, 1% and under 1%. The array's shape matters. For 147 dopants in two shapes of cell, scaled to one concentration, r²SCAN's change of gap differed by a median of 0.012 eV (28% of it), and for one in ten by over 0.04 eV, or more than its own size. Between two shapes of cell, for 120 donors and acceptors in r²SCAN, the dopant's effect on the Fermi level differed by a median of 0.006 eV (2% of its depth), and for one in ten by over 0.04 eV (9%). Its effect on the mass differed by under 4% of the mass for nine in ten. ", "r²SCAN, a meta-GGA": {"k_mesh": "3×3×3, through Γ", "spin": "It was started with a moment, and the array's moments are all parallel. An edge's level is the two spins' mean.", "outcome": "Each dopant gives 2 free electrons to the host's conduction band, or 1.2×10²¹ cm⁻³.", "moment_bohr_magnetons": {"cell": 2.03, "in_the_dopant's_sphere": 1.64, "in_its_neighbours'": 0.14}, "undoped_gap_eV": 1.232, "gap_change_eV": -0.017, "conduction_edge": {"shift_eV": -0.029, "weight_kept_percent": 98, "on_the_dopant_percent": 0.8, "minority_spin_over_majority_eV": 0.014}, "valence_edge": {"shift_eV": -0.011, "weight_kept_percent": 90, "on_the_dopant_percent": 0.1, "split_in_the_majority_spin_between": [{"shift_eV": -0.297, "weight_percent": 16}, {"shift_eV": 0.048, "weight_percent": 74}], "minority_spin_over_majority_eV": 0.002}, "free_electrons": {"with_the_dopant": {"fermi_level_above_the_conduction_edge_eV": 1.199, "fermi_level_above_the_valence_edge_eV": 2.414, "absorption_edge's_rise_eV": 1.314, "optical_mass_in_electron_masses": 0.48, "unscreened_plasma_energy_eV": 1.84}, "undoped_in_a_uniform_background": {"gap_change_eV": -0.025, "fermi_level_above_the_conduction_edge_eV": 1.222, "absorption_edge's_rise_eV": 1.332, "optical_mass_in_electron_masses": 0.469, "unscreened_plasma_energy_eV": 1.86}, "undoped_with_rigid_bands": {"fermi_level_above_the_conduction_edge_eV": 1.216, "absorption_edge's_rise_eV": 1.35, "optical_mass_in_electron_masses": 0.47, "optical_mass_by_axis": {"across c": 0.477, "along c": 0.457}, "unscreened_plasma_energy_eV": 1.86, "states_at_the_fermi_level_per_eV_cm3": 2e+21}, "rigid_bands'_change_with_spin_orbit_coupling": {"fermi_level's_depth_eV": 0.001, "optical_mass_percent": 0}}, "band_at_the_fermi_surface": {"slope_over_the_undoped_band's": 0.98, "with_only_the_seven_nearest_put_down_to_the_array": 0.98, "with_the_array's_own_slowing": 0.97, "weight_kept_percent": 97, "on_the_dopant_percent": 0.8, "mostly_in_its_shell": "d", "on_the_replaced_atom_when_undoped_percent": 0.6}, "scattering_potential_for_electrons_eV_ang3": 35.0, "impurity_bands_in_the_gap": [{"spin": "majority", "mean_eV": 0.82, "range_eV": [0.81, 0.82], "filled_percent": 100, "on_the_dopant_percent": 69, "on_its_neighbours_percent": 19, "can_hold_electrons": 2}], "dopant's_own_levels": [{"shell": "d", "lies": "in the gap", "spin": "majority", "mean_eV": 0.82, "range_eV": [0.81, 0.82], "filled_percent": 100, "on_the_dopant_percent": 69}, {"shell": "d", "lies": "in the conduction band", "spin": "majority", "mean_eV": 3.12, "range_eV": [2.95, 3.27], "filled_percent": 0, "on_the_dopant_percent": 49}, {"shell": "d", "lies": "in the conduction band", "spin": "minority", "mean_eV": 3.14, "range_eV": [3.06, 3.26], "filled_percent": 0, "on_the_dopant_percent": 67}, {"shell": "d", "lies": "in the conduction band", "spin": "majority", "mean_eV": 3.78, "range_eV": [3.55, 4.1], "filled_percent": 0, "on_the_dopant_percent": 37}, {"shell": "d", "lies": "in the conduction band", "spin": "minority", "mean_eV": 3.81, "range_eV": [3.62, 3.94], "filled_percent": 0, "on_the_dopant_percent": 48}], "energies_looked_at_eV": [-1.1, 4.7], "notes": ["The dopant's effect on the Fermi level's depth is uncertain, as another method's note shows."]}, "TASK, a meta-GGA made for band gaps": {"k_mesh": "3×3×3, through Γ", "spin": "It was started with a moment, and the array's moments are all parallel. An edge's level is the two spins' mean.", "outcome": "Each dopant gives 2 free electrons to the host's conduction band, or 1.2×10²¹ cm⁻³.", "moment_bohr_magnetons": {"cell": 2.21, "in_the_dopant's_sphere": 1.85, "in_its_neighbours'": 0.03}, "undoped_gap_eV": 2.066, "gap_change_eV": -0.05, "conduction_edge": {"shift_eV": -0.062, "weight_kept_percent": 98, "on_the_dopant_percent": 0.8, "minority_spin_over_majority_eV": 0.032}, "valence_edge": {"shift_eV": -0.011, "weight_kept_percent": 91, "on_the_dopant_percent": 0.1, "split_in_the_majority_spin_between": [{"shift_eV": -0.301, "weight_percent": 14}, {"shift_eV": 0.042, "weight_percent": 76}], "minority_spin_over_majority_eV": 0.002}, "free_electrons": {"with_the_dopant": {"fermi_level_above_the_conduction_edge_eV": 1.127, "fermi_level_above_the_valence_edge_eV": 3.143, "absorption_edge's_rise_eV": 1.212, "optical_mass_in_electron_masses": 0.477, "unscreened_plasma_energy_eV": 1.84}, "undoped_in_a_uniform_background": {"gap_change_eV": -0.061, "fermi_level_above_the_conduction_edge_eV": 1.149, "absorption_edge's_rise_eV": 1.226, "optical_mass_in_electron_masses": 0.458, "unscreened_plasma_energy_eV": 1.88}, "undoped_with_rigid_bands": {"fermi_level_above_the_conduction_edge_eV": 1.139, "absorption_edge's_rise_eV": 1.277, "optical_mass_in_electron_masses": 0.46, "optical_mass_by_axis": {"across c": 0.467, "along c": 0.446}, "unscreened_plasma_energy_eV": 1.88, "states_at_the_fermi_level_per_eV_cm3": 2e+21}}, "band_at_the_fermi_surface": {"slope_over_the_undoped_band's": 0.96, "with_only_the_seven_nearest_put_down_to_the_array": 0.96, "with_the_array's_own_slowing": 0.96, "weight_kept_percent": 93, "on_the_dopant_percent": 2.6, "mostly_in_its_shell": "d", "on_the_replaced_atom_when_undoped_percent": 0.6}, "scattering_potential_for_electrons_eV_ang3": 41.0, "impurity_bands_in_the_gap": [{"spin": "majority", "mean_eV": 1.0, "range_eV": [1.0, 1.01], "filled_percent": 100, "on_the_dopant_percent": 70, "on_its_neighbours_percent": 19, "can_hold_electrons": 2}], "dopant's_own_levels": [{"shell": "d", "lies": "in the gap", "spin": "majority", "mean_eV": 1.0, "range_eV": [1.0, 1.01], "filled_percent": 100, "on_the_dopant_percent": 70}, {"shell": "d", "lies": "in the conduction band", "spin": "majority", "mean_eV": 3.27, "range_eV": [3.22, 3.33], "filled_percent": 11, "on_the_dopant_percent": 58}, {"shell": "d", "lies": "in the conduction band", "spin": "majority", "mean_eV": 3.6, "range_eV": [3.33, 4.11], "filled_percent": 0, "on_the_dopant_percent": 52}, {"shell": "d", "lies": "in the conduction band", "spin": "minority", "mean_eV": 3.78, "range_eV": [3.75, 3.85], "filled_percent": 0, "on_the_dopant_percent": 73}, {"shell": "d", "lies": "in the conduction band", "spin": "minority", "mean_eV": 4.75, "range_eV": [4.55, 5.15], "filled_percent": 0, "on_the_dopant_percent": 47}], "energies_looked_at_eV": [-1.1, 5.5], "notes": ["The dopant's effect on the Fermi level's depth is uncertain. Against the uniform background it's -0.02 eV by the sampled k-points, but -0.07 eV by the two cells' own k-meshes, of a depth of 1.13 eV."]}, "LAK, a meta-GGA made for gaps and bonding": {"k_mesh": "3×3×3, through Γ", "spin": "It was started with a moment, and the array's moments are all parallel. An edge's level is the two spins' mean.", "outcome": "Each dopant gives 2 free electrons to the host's conduction band, or 1.2×10²¹ cm⁻³.", "moment_bohr_magnetons": {"cell": 2.04, "in_the_dopant's_sphere": 1.67, "in_its_neighbours'": 0.14}, "undoped_gap_eV": 1.463, "gap_change_eV": -0.008, "conduction_edge": {"shift_eV": -0.018, "weight_kept_percent": 98, "on_the_dopant_percent": 0.8, "minority_spin_over_majority_eV": 0.014}, "valence_edge": {"shift_eV": -0.01, "weight_kept_percent": 90, "on_the_dopant_percent": 0.1, "split_in_the_majority_spin_between": [{"shift_eV": -0.298, "weight_percent": 16}, {"shift_eV": 0.05, "weight_percent": 74}], "minority_spin_over_majority_eV": 0.002}, "free_electrons": {"with_the_dopant": {"fermi_level_above_the_conduction_edge_eV": 1.162, "fermi_level_above_the_valence_edge_eV": 2.618, "absorption_edge's_rise_eV": 1.287, "optical_mass_in_electron_masses": 0.48, "unscreened_plasma_energy_eV": 1.84}, "undoped_in_a_uniform_background": {"gap_change_eV": -0.009, "fermi_level_above_the_conduction_edge_eV": 1.185, "absorption_edge's_rise_eV": 1.309, "optical_mass_in_electron_masses": 0.469, "unscreened_plasma_energy_eV": 1.86}, "undoped_with_rigid_bands": {"fermi_level_above_the_conduction_edge_eV": 1.181, "absorption_edge's_rise_eV": 1.315, "optical_mass_in_electron_masses": 0.469, "optical_mass_by_axis": {"across c": 0.475, "along c": 0.458}, "unscreened_plasma_energy_eV": 1.86, "states_at_the_fermi_level_per_eV_cm3": 2e+21}}, "band_at_the_fermi_surface": {"slope_over_the_undoped_band's": 0.98, "with_only_the_seven_nearest_put_down_to_the_array": 0.97, "with_the_array's_own_slowing": 0.97, "weight_kept_percent": 96, "on_the_dopant_percent": 0.9, "mostly_in_its_shell": "d", "on_the_replaced_atom_when_undoped_percent": 0.6}, "scattering_potential_for_electrons_eV_ang3": 44.0, "impurity_bands_in_the_gap": [{"spin": "majority", "mean_eV": 0.67, "range_eV": [0.66, 0.67], "filled_percent": 100, "on_the_dopant_percent": 68, "on_its_neighbours_percent": 20, "can_hold_electrons": 2}], "dopant's_own_levels": [{"shell": "d", "lies": "in the gap", "spin": "majority", "mean_eV": 0.67, "range_eV": [0.66, 0.67], "filled_percent": 100, "on_the_dopant_percent": 68}, {"shell": "d", "lies": "in the conduction band", "spin": "minority", "mean_eV": 3.25, "range_eV": [3.22, 3.44], "filled_percent": 0, "on_the_dopant_percent": 68}, {"shell": "d", "lies": "in the conduction band", "spin": "majority", "mean_eV": 3.34, "range_eV": [3.07, 4.26], "filled_percent": 0, "on_the_dopant_percent": 50}, {"shell": "d", "lies": "in the conduction band", "spin": "minority", "mean_eV": 3.92, "range_eV": [3.81, 4.13], "filled_percent": 0, "on_the_dopant_percent": 50}], "energies_looked_at_eV": [-1.1, 5.0], "notes": ["The dopant's effect on the Fermi level's depth is uncertain, as another method's note shows."]}, "no_result": {"HSE06": "It wasn't run in this cell."}, "agreement": "The methods agree on the number of free carriers. At the undoped lattice the gap narrows in r²SCAN and TASK, and changes by no more than 0.01 eV in LAK. Against the rigid bands', the optical mass changes by no more than 8% in r²SCAN, TASK and LAK."}, "run_times": ["PBEsol relaxation of a doped cell in VASP, 6 runs (72 atoms): 856 to 2,028 s each on 16 vCPUs (AMD EPYC).", "PBEsol relaxation of a doped cell in VASP, 8 runs (32 to 72 atoms): 86 to 1,129 s each on 8 vCPUs (AMD EPYC, Intel Xeon).", "r²SCAN relaxation of a doped cell in VASP, 21 runs (32 to 144 atoms): 792 to 21,817 s each on 32 vCPUs (AMD EPYC, Intel Xeon).", "r²SCAN relaxation of a doped cell in VASP, 2 runs (32 atoms): 1,599 to 1,951 s each on 16 vCPUs (Intel Xeon).", "r²SCAN bands of the doped cell in VASP (144 atoms): 3,297 s on 32 vCPUs (Intel Xeon).", "r²SCAN bands of the undoped cell in VASP (144 atoms): 1,624 s on 32 vCPUs (AMD EPYC).", "r²SCAN bands of the undoped cell with carriers in a uniform background in VASP (144 atoms): 2,661 s on 32 vCPUs (AMD EPYC).", "TASK bands of the doped cell in VASP (144 atoms): 8,173 s on 32 vCPUs (AMD EPYC).", "TASK bands of the undoped cell in VASP (144 atoms): 3,917 s on 32 vCPUs (AMD EPYC).", "TASK bands of the undoped cell with carriers in a uniform background in VASP (144 atoms): 2,186 s on 32 vCPUs (Intel Xeon).", "LAK bands of the doped cell in VASP (144 atoms): 5,811 s on 32 vCPUs (AMD EPYC).", "LAK bands of the undoped cell in VASP (144 atoms): 1,735 s on 32 vCPUs (AMD EPYC).", "LAK bands of the undoped cell with carriers in a uniform background in VASP (144 atoms): 2,028 s on 32 vCPUs (AMD EPYC).", "r²SCAN stress of the doped cell in VASP (144 atoms): 8,073 s on 32 vCPUs (AMD EPYC).", "r²SCAN stress of the undoped cell in VASP (144 atoms): 1,878 s on 32 vCPUs (Intel Xeon)."]}